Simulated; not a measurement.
{"subject": "A step of wet etching: the Si–O bond of Si(CH₂NH₂)(OH)₂–OSiH₃, attacked in water by water, helped by H₃PO₄, with 3 further water molecules", "context": "The cluster is a free molecule that stands for one site of a low-k film or a silane's monolayer, with no lattice to hold it. The etchant is met in hot phosphoric acid. Clusters and etchants are crossed systematically, so this needn't be a workable etch, and one step's rate isn't a film's etch rate.", "cluster_smiles": "NC[Si:1](O)(O)[O:2][SiH3]", "etchant_smiles": "[OH2:3].OP(O)(O)=O", "numbered_atoms": "1 is the centre, 2 leaves it, and 3 or an atom like it attacks. Protons on N, O, S and halogens are free to move, so the names are of the starting forms.", "total_charge": 0, "method": {"search": "A learned potential (OrbMol-v2), with a correction for the solvent that we fitted to DFT, searched at random for the complexes, intermediates and saddles, with protons passing directly or by way of the other molecules. It kept only paths on which the named etchant breaks the named bond, though a water may bind the centre too, and which leave the cluster's other bonds whole. So an attack by another of the molecules, on another bond or on a capping group may be faster. Most of that search ran on a quicker network that we taught to copy the potential, which then refined the lowest. All structures are closed shells, so no path by way of radicals, or of the solid's own electrons and holes, was searched.", "structures_and_vibrations": "B3LYP-D4 in PySCF, in a C-PCM continuum of water with SMD's radii (but at least 2 Å for metals), then converged the lowest candidates, followed each saddle downhill to both its ends by relaxations in short steps, and gave the vibrations, by differences of its forces. Its basis is def2-SVP on H to F, and def2-TZVP on heavier atoms without the main groups' f functions, with diffuse functions on N, chalcogens and halogens. Every structure, vibration and energy here is from DFT or beyond. ", "energies": "Final energies are single points by PySCF, in the def2-TZVPD basis with density fitting, in SMD's continuum of water at 25 °C, with SMD18's radii for Br and I and at least 2 Å for each metal. Elements past Kr have def2's scalar-relativistic core potentials, and there is no other relativity, no spin–orbit coupling and no counterpoise correction. The second continuum is C-PCM, with 1.2 times the van der Waals radii (1.32 Å for H, and at least 2.4 Å for metals) and no surface tensions. The values in a vacuum are on the same structures. There most ions with two or more negative charges don't bind their last electrons, which only the basis holds in. CCSD(T) is a composite estimate of its basis limit in a vacuum, with ωB97M-V's solvation energy added: Hartree–Fock in quadruple zeta, MP2's correlation extrapolated from triple and quadruple zeta (both by PySCF), and Psi4's DLPNO-CCSD(T) less its local MP2 in triple zeta, with its normal cut-offs, but for a tight one on pairs and looser ones on triples. The bases are jun-cc-pV(n+d)Z for H, B to F and Al to Cl, cc-pwCVnZ for the d block, and aug-cc-pwCVnZ less its highest diffuse shell for the heavier p block, with core potentials from Cu on. The d block's outer cores and the heavier p block's d shells are correlated, and other cores are frozen. On 14 small reactions of ours, the local approximation was 0.014 eV (0.6% of their mean size) from canonical CCSD(T) on average, and at most 0.04 eV (3%), and bound every complex a little too weakly.", "charges_and_bond_orders": "Charges, Wiberg's bond orders (both in intrinsic atomic orbitals) and frontier levels are ωB97M-V's in SMD. Atoms are numbered by their lines in that point's own structure, and angles are in degrees.", "free_energies": "A free energy adds to each method's energy the zero-point and thermal terms of a rigid rotor and harmonic oscillator, with Grimme's free-rotor entropy for soft modes, at 1 mol/L. Each state is the lowest arrangement that was found for it, with no symmetry number or entropy of conformers, so values are for one bond. Changes of conformer and of hydrogen bonds, the moves of protons away from an intermediate's centre or within the reactants' and products' complexes, and a metal's uptake of water are all taken to be fast.", "barriers_and_rates": "The barrier is the largest rise in free energy along the path, from the separate reactants, their complex, or any intermediate that is reached before that rise's top. B3LYP-D4, with estimated thermal terms, judges which minima off the path are so reached. But where such a minimum seemed deep enough to raise the barrier, and its way in lay within about 30 kJ/mol of that top, ωB97M-V at 25 °C settles it for all methods. Every method's barrier is along the path that is lowest by ωB97M-V, which needn't be its own lowest. Rates are Eyring's, with no tunnelling or recrossing. The continuum is that of pure water at 25 °C at every temperature, which is a rough stand-in for a hot or concentrated bath, and its own entropy is counted in the energy. Bringing molecules together costs a gas's entropy here, so a barrier from the separate reactants probably grows too fast with temperature, by roughly 15 kJ/mol in 100 K, and these rates give no reliable activation energy."}, "known_errors": "These calculations missed their check against measurements, in every method. On 31 measured rates of molecules in water, ωB97M-V's barriers are 13 kJ/mol (17%) off on average, which is over a hundredfold in rate. It orders 49 of 53 clearly different pairs of molecules' rates rightly, but its differences are about as far off as the measured ones are large. Against 19 etch rates of Si, Ge and their compounds, each taken as one site's barrier, it's 27 kJ/mol (30%) off, and orders only 16 of 21 clear pairs rightly, so it doesn't predict selectivities. Its 22 activation energies are 30 kJ/mol (51%) too low on average. No molecule tested an oxidation, fluoride's attack on Si, or any bond of Si or Ge but Si–O, and nothing tested HfO₂, ZrO₂, a low-k film or any III–V compound but AlN. For Si–O bonds, ωB97M-V's barriers are 13 kJ/mol (19%) too high on average for four methylsiloxanes with H₃O⁺ and OH⁻, but 30 (30%) too low against six etch rates of silica. Water's own path also runs in such a bath, so a barrier above water's doesn't mean that this etchant slows the step. In our own tests, three new searches in place of the one, with an earlier and less thorough way of following them up, moved 102 barriers by 4 kJ/mol (6%) on average, 13 of them by over 10, and by at most 26. Converging and vibrating the structures again in a triple-zeta basis on every atom moved 21 smaller cases' barriers by 1.2 kJ/mol (1.4%) on average, and by at most 4. The forces leave out the grid's response. Adding it, on a finer grid, moved 34 structures' free energies by 0.3 kJ/mol on average (0.4% of a typical barrier), and by at most 3.", "separate_reactants": {"about": "The zero of every level is the cluster alone at 1 mol/L, and the etchant together with its waters at 1 mol/L, each in the continuum.", "cluster": {"centre": "Si3", "centre's_charge": 1.85, "centre's_neighbours": [{"atoms": "Si3–O6", "group": "O(Si), which leaves", "length_ang": 1.633, "bond_order": 0.72, "charge": -1.02, "hydrogen_bonds_accepted": 0}, {"atoms": "Si3–C2", "group": "CH₂(N)", "length_ang": 1.858, "bond_order": 0.77, "charge": -0.59, "angle_from_the_leaving_atom": 111}, {"atoms": "Si3–O4", "group": "OH", "length_ang": 1.651, "bond_order": 0.74, "charge": -0.92, "hydrogen_bonds_accepted": 0, "angle_from_the_leaving_atom": 104}, {"atoms": "Si3–O5", "group": "OH", "length_ang": 1.643, "bond_order": 0.77, "charge": -0.91, "hydrogen_bonds_accepted": 0, "angle_from_the_leaving_atom": 110}], "highest_filled_eV": -9.323, "lowest_empty_eV": 0.763}, "etchant_with_its_waters": {"molecules": "H₃PO₄ + 4 H₂O", "highest_filled_eV": -11.133}}, "mechanism": "associative: the centre takes a new group, and the bond breaks afterwards", "lowest_path_found": [{"point": "the reactants' complex", "molecules": "Si₂CH₁₀NO₃⁺ + H₂PO₄⁻ + 4 H₂O", "free_energy_at_25_C_kJ_per_mol": {"ωB97M-V": -31.1, "PBE0-D3(BJ)": -41.0, "r²SCAN-D4": -41.2, "LC-ωPBE-D3(BJ)": -33.9, "ωB97M-V in C-PCM": -22.8}, "energy_without_thermal_terms_by_ωB97M-V_kJ_per_mol": -108.1, "centre": "Si3", "centre's_charge": 1.83, "centre's_neighbours": [{"atoms": "Si3–O6", "group": "O(Si), which leaves", "length_ang": 1.627, "bond_order": 0.74, "charge": -1.01, "hydrogen_bonds_accepted": 0}, {"atoms": "Si3–C2", "group": "CH₂(N)", "length_ang": 1.878, "bond_order": 0.74, "charge": -0.59, "angle_from_the_leaving_atom": 106}, {"atoms": "Si3–O4", "group": "OH", "length_ang": 1.632, "bond_order": 0.78, "charge": -0.92, "hydrogen_bonds_accepted": 1, "angle_from_the_leaving_atom": 107}, {"atoms": "Si3–O5", "group": "OH", "length_ang": 1.639, "bond_order": 0.76, "charge": -0.91, "hydrogen_bonds_accepted": 1, "angle_from_the_leaving_atom": 111}], "imaginary_modes_counted_as_real_per_cm": ["12i"]}, {"point": "saddle 1", "what": "Between the two ends of its descents, Si3–O8 forms.", "unstable_mode_per_cm": "102i", "that_mode_mostly_changes": ["Si3–O8"], "free_energy_at_25_C_kJ_per_mol": {"ωB97M-V": 4.3, "PBE0-D3(BJ)": 4.0, "r²SCAN-D4": -0.4, "LC-ωPBE-D3(BJ)": 4.2, "ωB97M-V in C-PCM": 14.6}, "energy_without_thermal_terms_by_ωB97M-V_kJ_per_mol": -79.7, "centre": "Si3", "centre's_charge": 1.8, "centre's_neighbours": [{"atoms": "Si3–O6", "group": "O(Si), which leaves", "length_ang": 1.67, "bond_order": 0.65, "charge": -1.03, "hydrogen_bonds_accepted": 0}, {"atoms": "Si3–C2", "group": "CH₂(N)", "length_ang": 1.888, "bond_order": 0.74, "charge": -0.58, "angle_from_the_leaving_atom": 96}, {"atoms": "Si3–O4", "group": "OH", "length_ang": 1.678, "bond_order": 0.68, "charge": -0.85, "hydrogen_bonds_accepted": 2, "angle_from_the_leaving_atom": 99}, {"atoms": "Si3–O5", "group": "OH", "length_ang": 1.649, "bond_order": 0.77, "charge": -0.89, "hydrogen_bonds_accepted": 0, "angle_from_the_leaving_atom": 98}, {"atoms": "Si3–O8", "group": "OH₂", "length_ang": 2.295, "bond_order": 0.21, "charge": -0.75, "hydrogen_bonds_accepted": 0, "angle_from_the_leaving_atom": 175}]}, {"point": "intermediate 1", "what": "an adduct", "molecules": "Si₂CH₁₂NO₄⁺ + H₂PO₄⁻ + 3 H₂O", "free_energy_at_25_C_kJ_per_mol": {"ωB97M-V": 3.4, "PBE0-D3(BJ)": 1.5, "r²SCAN-D4": -3.4, "LC-ωPBE-D3(BJ)": 1.1, "ωB97M-V in C-PCM": 14.4}, "energy_without_thermal_terms_by_ωB97M-V_kJ_per_mol": -83.6, "centre": "Si3", "centre's_charge": 1.79, "centre's_neighbours": [{"atoms": "Si3–O6", "group": "O(Si), which leaves", "length_ang": 1.7, "bond_order": 0.61, "charge": -1.03, "hydrogen_bonds_accepted": 0}, {"atoms": "Si3–C2", "group": "CH₂(N)", "length_ang": 1.898, "bond_order": 0.72, "charge": -0.58, "angle_from_the_leaving_atom": 93}, {"atoms": "Si3–O4", "group": "OH", "length_ang": 1.691, "bond_order": 0.66, "charge": -0.85, "hydrogen_bonds_accepted": 2, "angle_from_the_leaving_atom": 95}, {"atoms": "Si3–O5", "group": "OH", "length_ang": 1.661, "bond_order": 0.75, "charge": -0.89, "hydrogen_bonds_accepted": 0, "angle_from_the_leaving_atom": 95}, {"atoms": "Si3–O8", "group": "OH₂", "length_ang": 2.039, "bond_order": 0.33, "charge": -0.72, "hydrogen_bonds_accepted": 0, "angle_from_the_leaving_atom": 175}]}, {"point": "saddle 2", "what": "Between the two ends of its descents, H28 moves from O8 to O12.", "unstable_mode_per_cm": "614i", "that_mode_mostly_changes": ["O12–H28", "O8–H28"], "free_energy_at_25_C_kJ_per_mol": {"ωB97M-V": 19.4, "PBE0-D3(BJ)": 13.3, "r²SCAN-D4": 4.0, "LC-ωPBE-D3(BJ)": 13.1, "ωB97M-V in C-PCM": 29.1}, "energy_without_thermal_terms_by_ωB97M-V_kJ_per_mol": -59.5, "centre": "Si3", "centre's_charge": 1.77, "centre's_neighbours": [{"atoms": "Si3–O6", "group": "O(Si), which leaves", "length_ang": 1.785, "bond_order": 0.52, "charge": -0.99, "hydrogen_bonds_accepted": 1}, {"atoms": "Si3–C2", "group": "CH₂(N)", "length_ang": 1.955, "bond_order": 0.66, "charge": -0.57, "angle_from_the_leaving_atom": 179}, {"atoms": "Si3–O4", "group": "OH", "length_ang": 1.687, "bond_order": 0.7, "charge": -0.89, "hydrogen_bonds_accepted": 0, "angle_from_the_leaving_atom": 87}, {"atoms": "Si3–O5", "group": "OH", "length_ang": 1.7, "bond_order": 0.66, "charge": -0.89, "hydrogen_bonds_accepted": 1, "angle_from_the_leaving_atom": 90}, {"atoms": "Si3–O8", "group": "OH₂", "length_ang": 1.742, "bond_order": 0.57, "charge": -0.77, "hydrogen_bonds_accepted": 0, "angle_from_the_leaving_atom": 87}], "other_changing_bonds": [{"atoms": "O8–H28", "length_ang": 1.186, "bond_order": 0.43}, {"atoms": "O12–H28", "length_ang": 1.226, "bond_order": 0.4}]}, {"point": "intermediate 2", "what": "an adduct", "molecules": "Si₂CH₁₁NO₄ + H₃PO₄ + 3 H₂O", "free_energy_at_25_C_kJ_per_mol": {"ωB97M-V": 15.3, "PBE0-D3(BJ)": 11.1, "r²SCAN-D4": 3.2, "LC-ωPBE-D3(BJ)": 10.9, "ωB97M-V in C-PCM": 18.9}, "energy_without_thermal_terms_by_ωB97M-V_kJ_per_mol": -69.0, "centre": "Si3", "centre's_charge": 1.76, "centre's_neighbours": [{"atoms": "Si3–O6", "group": "O(Si), which leaves", "length_ang": 1.813, "bond_order": 0.49, "charge": -0.98, "hydrogen_bonds_accepted": 1}, {"atoms": "Si3–C2", "group": "CH₂(N)", "length_ang": 1.96, "bond_order": 0.65, "charge": -0.57, "angle_from_the_leaving_atom": 177}, {"atoms": "Si3–O4", "group": "OH", "length_ang": 1.69, "bond_order": 0.69, "charge": -0.89, "hydrogen_bonds_accepted": 0, "angle_from_the_leaving_atom": 87}, {"atoms": "Si3–O5", "group": "OH", "length_ang": 1.71, "bond_order": 0.64, "charge": -0.89, "hydrogen_bonds_accepted": 1, "angle_from_the_leaving_atom": 88}, {"atoms": "Si3–O8", "group": "OH", "length_ang": 1.703, "bond_order": 0.65, "charge": -0.86, "hydrogen_bonds_accepted": 1, "angle_from_the_leaving_atom": 88}]}, {"point": "saddle 3", "what": "Between the two ends of its descents, Si3–O6 breaks and H29 moves from O11 to O6.", "unstable_mode_per_cm": "596i", "that_mode_mostly_changes": ["O6–H29", "O11–H29"], "free_energy_at_25_C_kJ_per_mol": {"ωB97M-V": 18.8, "PBE0-D3(BJ)": 16.3, "r²SCAN-D4": 8.2, "LC-ωPBE-D3(BJ)": 14.1, "ωB97M-V in C-PCM": 25.1}, "energy_without_thermal_terms_by_ωB97M-V_kJ_per_mol": -54.7, "centre": "Si3", "centre's_charge": 1.76, "centre's_neighbours": [{"atoms": "Si3–O6", "group": "O(Si), which leaves", "length_ang": 1.877, "bond_order": 0.43, "charge": -0.92, "hydrogen_bonds_accepted": 1}, {"atoms": "Si3–C2", "group": "CH₂(N)", "length_ang": 1.952, "bond_order": 0.66, "charge": -0.57, "angle_from_the_leaving_atom": 177}, {"atoms": "Si3–O4", "group": "OH", "length_ang": 1.687, "bond_order": 0.68, "charge": -0.89, "hydrogen_bonds_accepted": 0, "angle_from_the_leaving_atom": 84}, {"atoms": "Si3–O5", "group": "OH", "length_ang": 1.671, "bond_order": 0.73, "charge": -0.93, "hydrogen_bonds_accepted": 0, "angle_from_the_leaving_atom": 90}, {"atoms": "Si3–O8", "group": "OH", "length_ang": 1.709, "bond_order": 0.62, "charge": -0.85, "hydrogen_bonds_accepted": 2, "angle_from_the_leaving_atom": 86}], "other_changing_bonds": [{"atoms": "O6–H29", "length_ang": 1.245, "bond_order": 0.37}, {"atoms": "O11–H29", "length_ang": 1.17, "bond_order": 0.46}]}, {"point": "the products' complex", "molecules": "SiCH₈NO₃⁺ + H₂PO₄⁻ + SiH₄O + 3 H₂O", "free_energy_at_25_C_kJ_per_mol": {"ωB97M-V": -11.7, "PBE0-D3(BJ)": -20.7, "r²SCAN-D4": -21.9, "LC-ωPBE-D3(BJ)": -14.5, "ωB97M-V in C-PCM": -1.4}, "energy_without_thermal_terms_by_ωB97M-V_kJ_per_mol": -93.1, "centre": "Si3", "centre's_charge": 1.82, "centre's_neighbours": [{"atoms": "Si3–O6", "group": "OH(Si), which leaves", "length_ang": 3.587, "bond_order": 0, "charge": -0.9, "hydrogen_bonds_accepted": 1}, {"atoms": "Si3–C2", "group": "CH₂(N)", "length_ang": 1.877, "bond_order": 0.77, "charge": -0.58}, {"atoms": "Si3–O4", "group": "OH", "length_ang": 1.624, "bond_order": 0.81, "charge": -0.92, "hydrogen_bonds_accepted": 0}, {"atoms": "Si3–O5", "group": "OH", "length_ang": 1.649, "bond_order": 0.74, "charge": -0.9, "hydrogen_bonds_accepted": 2}, {"atoms": "Si3–O8", "group": "OH", "length_ang": 1.655, "bond_order": 0.72, "charge": -0.9, "hydrogen_bonds_accepted": 1}]}], "barrier": {"at_25_C_kJ_per_mol": {"ωB97M-V": 50.4, "PBE0-D3(BJ)": 57.3, "r²SCAN-D4": 49.4, "LC-ωPBE-D3(BJ)": 48.0, "ωB97M-V in C-PCM": 51.9}, "range_over_the_methods_kJ_per_mol": 9.3, "that_range_as_percent_of_ωB97M-V's_barrier": 18, "by_ωB97M-V_it_runs": "from the reactants' complex to saddle 2", "its_parts_by_ωB97M-V_kJ_per_mol": {"energy_in_a_vacuum": 89.8, "the_continuum": -41.2, "zero_point_energy": -4.8, "thermal_enthalpy": -4.3, "minus_T_times_entropy": 11.0}, "the_same_rise_by_the_structures'_B3LYP-D4_kJ_per_mol": 73.5}, "rates": [{"celsius": 25, "barrier_by_ωB97M-V_kJ_per_mol": 50.4, "log10_of_the_rate_per_second_with_1_mol_per_L_of_etchant": {"ωB97M-V": 4.0, "PBE0-D3(BJ)": 2.8, "r²SCAN-D4": 4.1, "LC-ωPBE-D3(BJ)": 4.4, "ωB97M-V in C-PCM": 3.7}, "log10_of_the_dilute_rate_constant_from_the_separate_reactants_by_ωB97M-V_L_per_mol_s": 9.4}, {"celsius": 80, "barrier_by_ωB97M-V_kJ_per_mol": 52.0, "log10_of_the_rate_per_second_with_1_mol_per_L_of_etchant": {"ωB97M-V": 5.2, "PBE0-D3(BJ)": 4.3, "r²SCAN-D4": 5.4, "LC-ωPBE-D3(BJ)": 5.7, "ωB97M-V in C-PCM": 5.0}}, {"celsius": 160, "barrier_by_ωB97M-V_kJ_per_mol": 54.4, "log10_of_the_rate_per_second_with_1_mol_per_L_of_etchant": {"ωB97M-V": 6.4, "PBE0-D3(BJ)": 5.8, "r²SCAN-D4": 6.8, "LC-ωPBE-D3(BJ)": 6.8, "ωB97M-V in C-PCM": 5.6}}], "another_path": {"mechanism": "associative: the centre takes a new group, and the bond breaks afterwards", "points": ["the reactants' complex", "saddle 1", "intermediate 1", "saddle 2", "intermediate 2", {"point": "saddle 4", "what": "Between the two ends of its descents, H29 moves from O11 to O6.", "unstable_mode_per_cm": "502i", "that_mode_mostly_changes": ["O11–H29", "O6–H29"], "free_energy_at_25_C_kJ_per_mol": {"ωB97M-V": 17.3, "PBE0-D3(BJ)": 12.3, "r²SCAN-D4": 3.7, "LC-ωPBE-D3(BJ)": 11.8, "ωB97M-V in C-PCM": 24.6}, "energy_without_thermal_terms_by_ωB97M-V_kJ_per_mol": -60.3, "note": "By ωB97M-V, with the thermal terms, it lies under a neighbouring minimum, and so is no barrier from that side.", "centre": "Si3", "centre's_charge": 1.77, "centre's_neighbours": [{"atoms": "Si3–O6", "group": "OH(Si), which leaves", "length_ang": 1.908, "bond_order": 0.4, "charge": -0.9, "hydrogen_bonds_accepted": 0}, {"atoms": "Si3–C2", "group": "CH₂(N)", "length_ang": 1.945, "bond_order": 0.67, "charge": -0.57, "angle_from_the_leaving_atom": 177}, {"atoms": "Si3–O4", "group": "OH", "length_ang": 1.677, "bond_order": 0.7, "charge": -0.89, "hydrogen_bonds_accepted": 0, "angle_from_the_leaving_atom": 84}, {"atoms": "Si3–O5", "group": "OH", "length_ang": 1.695, "bond_order": 0.67, "charge": -0.89, "hydrogen_bonds_accepted": 1, "angle_from_the_leaving_atom": 87}, {"atoms": "Si3–O8", "group": "OH", "length_ang": 1.685, "bond_order": 0.68, "charge": -0.87, "hydrogen_bonds_accepted": 1, "angle_from_the_leaving_atom": 86}], "other_changing_bonds": [{"atoms": "O6–H29", "length_ang": 1.171, "bond_order": 0.44}, {"atoms": "O11–H29", "length_ang": 1.24, "bond_order": 0.39}]}, {"point": "intermediate 3", "what": "an adduct", "molecules": "Si₂CH₁₂NO₄⁺ + H₂PO₄⁻ + 3 H₂O", "free_energy_at_25_C_kJ_per_mol": {"ωB97M-V": 23.4, "PBE0-D3(BJ)": 21.0, "r²SCAN-D4": 14.5, "LC-ωPBE-D3(BJ)": 19.8, "ωB97M-V in C-PCM": 34.4}, "energy_without_thermal_terms_by_ωB97M-V_kJ_per_mol": -61.4, "centre": "Si3", "centre's_charge": 1.78, "centre's_neighbours": [{"atoms": "Si3–O6", "group": "OH(Si), which leaves", "length_ang": 2.022, "bond_order": 0.32, "charge": -0.86, "hydrogen_bonds_accepted": 0}, {"atoms": "Si3–C2", "group": "CH₂(N)", "length_ang": 1.931, "bond_order": 0.68, "charge": -0.57, "angle_from_the_leaving_atom": 177}, {"atoms": "Si3–O4", "group": "OH", "length_ang": 1.667, "bond_order": 0.71, "charge": -0.89, "hydrogen_bonds_accepted": 0, "angle_from_the_leaving_atom": 81}, {"atoms": "Si3–O5", "group": "OH", "length_ang": 1.681, "bond_order": 0.69, "charge": -0.88, "hydrogen_bonds_accepted": 1, "angle_from_the_leaving_atom": 85}, {"atoms": "Si3–O8", "group": "OH", "length_ang": 1.672, "bond_order": 0.7, "charge": -0.88, "hydrogen_bonds_accepted": 1, "angle_from_the_leaving_atom": 84}]}, {"point": "saddle 5", "what": "Between the two ends of its descents, Si3–O6 breaks.", "unstable_mode_per_cm": "81i", "that_mode_mostly_changes": ["Si3–O6"], "free_energy_at_25_C_kJ_per_mol": {"ωB97M-V": 24.8, "PBE0-D3(BJ)": 23.2, "r²SCAN-D4": 16.9, "LC-ωPBE-D3(BJ)": 22.4, "ωB97M-V in C-PCM": 36.8}, "energy_without_thermal_terms_by_ωB97M-V_kJ_per_mol": -60.4, "centre": "Si3", "centre's_charge": 1.79, "centre's_neighbours": [{"atoms": "Si3–O6", "group": "OH(Si), which leaves", "length_ang": 2.146, "bond_order": 0.26, "charge": -0.86, "hydrogen_bonds_accepted": 0}, {"atoms": "Si3–C2", "group": "CH₂(N)", "length_ang": 1.92, "bond_order": 0.7, "charge": -0.57, "angle_from_the_leaving_atom": 177}, {"atoms": "Si3–O4", "group": "OH", "length_ang": 1.659, "bond_order": 0.73, "charge": -0.89, "hydrogen_bonds_accepted": 0, "angle_from_the_leaving_atom": 80}, {"atoms": "Si3–O5", "group": "OH", "length_ang": 1.672, "bond_order": 0.7, "charge": -0.88, "hydrogen_bonds_accepted": 1, "angle_from_the_leaving_atom": 83}, {"atoms": "Si3–O8", "group": "OH", "length_ang": 1.663, "bond_order": 0.71, "charge": -0.88, "hydrogen_bonds_accepted": 1, "angle_from_the_leaving_atom": 82}]}, "the products' complex"], "barrier_at_25_C_kJ_per_mol": {"ωB97M-V": 55.8, "PBE0-D3(BJ)": 64.3, "r²SCAN-D4": 58.1, "LC-ωPBE-D3(BJ)": 56.3, "ωB97M-V in C-PCM": 59.5}}, "net_reaction": {"about": "That bond's reaction with the neutral reagent, between separate molecules in the continuum with no explicit water, each at 1 mol/L but for water, which is pure. Against eight measured equilibria, ωB97M-V's net reactions are 28 kJ/mol (109%) too favourable for the four in which HF replaces a borate's OH, and 6 (47%) off on average for the rest.", "smiles": "NC[Si](O)(O)O[SiH3] + O >> NC[Si](O)(O)O + O[SiH3]", "free_energy_at_25_C_kJ_per_mol": {"ωB97M-V": 6.6, "PBE0-D3(BJ)": 6.8, "r²SCAN-D4": 5.5, "LC-ωPBE-D3(BJ)": 8.6, "CCSD(T)": 8.3, "ωB97M-V in C-PCM": 7.7}, "energy_without_thermal_terms_by_ωB97M-V_kJ_per_mol": 21.1}, "starts_in_the_search": 10599, "series": ["Si(OH)₂R–OSiH₃, in which what changes is the group R on the centre", "Si(CH₂NH₂)(OH)₂–OSiH₃ with each etchant"], "structures_ang": {"the separate cluster": ["N -1.059 0.632 -1.532", "C 0.267 1.079 -1.071", "Si 1.018 -0.174 0.078", "O 1.185 -1.661 -0.619", "O 2.465 0.431 0.565", "O 0.057 -0.453 1.368", "Si -1.498 -0.588 1.896", "H -1.496 1.349 -2.113", "H -0.977 -0.198 -2.120", "H 0.977 1.313 -1.890", "H 0.149 2.013 -0.495", "H 1.740 -1.738 -1.410", "H 3.045 -0.106 1.126", "H -2.243 -1.572 1.075", "H -2.178 0.728 1.840", "H -1.448 -1.055 3.302"], "the reactants' complex": ["N 1.263 -1.143 2.415", "C 2.069 -1.315 1.170", "Si 1.249 -0.784 -0.434", "O 0.778 0.779 -0.457", "O -0.010 -1.805 -0.679", "O 2.380 -0.959 -1.590", "Si 3.105 -0.379 -2.952", "O -1.085 1.698 -2.291", "O -0.977 1.649 1.205", "P -2.480 1.604 1.002", "O -2.833 2.402 -0.340", "O -2.919 0.086 0.699", "O -3.334 2.114 2.110", "O 0.762 1.490 3.215", "O -1.365 -2.103 1.792", "O -2.207 -0.718 -1.769", "H 0.299 -1.536 2.324", "H 1.713 -1.616 3.208", "H 3.012 -0.764 1.300", "H 2.328 -2.382 1.081", "H 0.084 1.104 0.208", "H -2.826 -1.154 -2.375", "H 2.263 -0.684 -4.134", "H 3.291 1.087 -2.843", "H 4.419 -1.046 -3.088", "H 0.066 1.641 2.523", "H -0.255 1.466 -1.814", "H -2.691 -0.239 -0.216", "H -0.805 -1.477 -1.177", "H -1.946 -1.329 1.645", "H -1.915 0.118 -2.203", "H 1.454 2.142 3.028", "H -2.200 2.233 -1.089", "H -0.832 2.225 -3.064", "H 1.155 -0.134 2.690", "H -1.007 -2.271 0.897"], "saddle 1": ["N 1.038 1.184 -1.293", "C 0.822 1.737 0.070", "Si -0.485 1.051 1.247", "O -0.105 -0.452 1.890", "O -2.064 1.511 1.129", "O -0.063 2.009 2.548", "Si -0.656 3.223 3.477", "O -1.180 -0.375 -0.413", "O 1.033 -1.611 -1.285", "P 1.921 -2.482 -0.410", "O 3.225 -2.935 -0.965", "O 2.206 -1.664 0.945", "O 1.089 -3.768 0.045", "O -0.056 -1.491 -3.765", "O -1.096 -3.011 1.357", "O -1.329 0.757 -2.900", "H 1.844 1.634 -1.741", "H 1.213 0.151 -1.283", "H 0.623 2.815 -0.034", "H 1.776 1.648 0.611", "H 0.082 -0.417 2.842", "H -0.944 -0.020 -3.381", "H -1.824 2.764 4.271", "H 0.418 3.655 4.403", "H -1.071 4.377 2.640", "H 1.398 -1.225 1.307", "H -2.038 1.111 -3.457", "H -0.462 -1.004 -0.680", "H -2.626 1.030 0.506", "H -1.873 -2.968 0.778", "H -0.860 -2.073 1.532", "H 0.415 -1.624 -2.904", "H 0.227 -3.539 0.509", "H -1.466 0.038 -1.260", "H 0.221 1.329 -1.914", "H 0.646 -1.366 -4.422"], "intermediate 1": ["N 1.129 1.232 -1.289", "C 0.868 1.727 0.093", "Si -0.503 0.966 1.162", "O -0.102 -0.509 1.887", "O -2.067 1.519 1.078", "O -0.097 1.913 2.514", "Si -0.711 3.183 3.339", "O -1.064 -0.290 -0.343", "O 1.025 -1.584 -1.263", "P 1.921 -2.486 -0.424", "O 3.218 -2.920 -1.009", "O 2.214 -1.713 0.953", "O 1.088 -3.784 -0.009", "O -0.165 -1.472 -3.698", "O -1.079 -3.053 1.342", "O -1.369 0.778 -2.770", "H 1.948 1.696 -1.698", "H 1.300 0.200 -1.311", "H 0.678 2.809 0.027", "H 1.803 1.607 0.659", "H 0.107 -0.408 2.829", "H -1.015 -0.005 -3.267", "H -1.947 2.814 4.077", "H 0.308 3.629 4.322", "H -1.026 4.320 2.434", "H 1.408 -1.275 1.326", "H -2.191 1.041 -3.209", "H -0.352 -0.934 -0.629", "H -2.668 1.097 0.449", "H -1.862 -2.987 0.775", "H -0.833 -2.120 1.545", "H 0.344 -1.608 -2.861", "H 0.230 -3.567 0.470", "H -1.375 0.128 -1.192", "H 0.330 1.405 -1.922", "H 0.506 -1.352 -4.388"], "saddle 2": ["N 2.112 2.020 -0.490", "C 0.893 2.539 0.214", "Si -0.295 1.213 1.022", "O -1.260 2.420 1.697", "O 1.029 0.453 1.770", "O -1.398 0.024 1.769", "Si -2.914 0.239 2.377", "O -0.737 0.516 -0.512", "O -1.665 -4.216 -0.205", "P -0.863 -2.976 -0.046", "O -0.820 -2.478 1.458", "O -1.337 -1.785 -0.911", "O 0.646 -3.305 -0.420", "O 2.330 -1.340 0.053", "O 0.697 0.939 -2.714", "O -0.002 -1.580 -3.373", "H 1.849 1.504 -1.352", "H 2.655 1.386 0.109", "H 0.361 3.167 -0.516", "H 1.259 3.205 1.009", "H -1.021 3.337 1.503", "H 0.782 -0.209 2.433", "H -3.814 0.929 1.421", "H -3.459 -1.121 2.627", "H -2.911 0.974 3.666", "H 2.745 2.778 -0.776", "H -0.263 0.799 -1.342", "H -1.047 -0.620 -0.659", "H -1.029 -1.494 1.598", "H 1.912 -0.730 0.704", "H 3.138 -1.657 0.484", "H 1.297 -2.555 -0.245", "H 0.726 -2.219 -3.348", "H 0.521 0.027 -3.069", "H -0.506 -1.744 -2.543", "H 0.389 1.562 -3.389"], "intermediate 2": ["N 2.115 1.894 -0.730", "C 1.007 2.516 0.070", "Si -0.193 1.273 0.996", "O -1.018 2.538 1.754", "O 1.161 0.473 1.668", "O -1.257 0.146 1.937", "Si -2.668 0.458 2.724", "O -0.853 0.598 -0.421", "O -1.922 -4.082 -0.020", "P -1.199 -2.793 0.037", "O -0.835 -2.331 1.495", "O -2.034 -1.633 -0.616", "O 0.176 -2.889 -0.744", "O 2.178 -1.487 0.032", "O 0.536 0.738 -2.767", "O 0.268 -1.885 -3.384", "H 1.732 1.371 -1.545", "H 2.668 1.242 -0.163", "H 0.455 3.166 -0.626", "H 1.491 3.168 0.812", "H -0.763 3.437 1.506", "H 0.929 -0.129 2.392", "H -3.654 1.165 1.870", "H -3.244 -0.862 3.093", "H -2.465 1.231 3.974", "H 2.766 2.596 -1.102", "H -0.421 0.788 -1.286", "H -1.589 -0.702 -0.548", "H -0.989 -1.332 1.699", "H 1.865 -0.789 0.659", "H 2.810 -2.023 0.535", "H 0.957 -2.323 -0.394", "H 1.035 -2.285 -3.820", "H 0.471 -0.210 -3.058", "H 0.220 -2.320 -2.505", "H 0.264 1.277 -3.524"], "saddle 3": ["N -2.171 -2.042 -1.538", "C -2.017 -2.008 -0.046", "Si -1.014 -0.458 0.586", "O -1.283 -0.829 2.209", "O -1.973 0.561 -0.327", "O -0.090 1.019 1.285", "Si -0.027 1.488 2.878", "O 0.481 -0.896 -0.118", "O 2.601 3.022 -2.193", "P 2.196 2.011 -1.190", "O 1.131 2.501 -0.175", "O 1.597 0.722 -1.902", "O 3.462 1.524 -0.370", "O -1.472 3.298 -0.656", "O 0.524 -2.995 -1.885", "O 2.885 -0.551 1.130", "H -2.436 -1.113 -1.891", "H -1.278 -2.318 -1.985", "H -1.570 -2.969 0.248", "H -3.033 -1.975 0.373", "H -1.839 -1.597 2.398", "H -1.782 1.524 -0.363", "H 0.718 0.527 3.724", "H -1.371 1.742 3.446", "H 0.723 2.770 2.873", "H -2.885 -2.711 -1.852", "H 0.508 -1.738 -0.626", "H 1.158 0.085 -1.261", "H 0.566 1.746 0.516", "H 3.283 0.755 0.264", "H -0.496 3.194 -0.634", "H -1.679 3.550 -1.568", "H 1.972 -0.723 0.787", "H 0.659 -3.921 -1.630", "H 2.779 -0.372 2.077", "H 1.174 -2.824 -2.586"], "the products' complex": ["N 2.029 2.441 -1.211", "C 0.851 2.757 -0.348", "Si -0.163 1.267 0.175", "O -1.205 1.750 1.323", "O 0.881 0.103 0.701", "O -2.208 -0.399 2.606", "Si -3.810 -0.789 2.780", "O -1.030 0.663 -1.098", "O -2.080 -3.960 0.544", "P -1.219 -2.809 0.155", "O -0.590 -1.986 1.274", "O -2.102 -1.824 -0.753", "O -0.058 -3.357 -0.795", "O 1.829 -1.552 -1.435", "O 3.571 0.841 0.562", "O 0.886 0.493 -2.992", "H 1.760 1.868 -2.037", "H 2.745 1.905 -0.667", "H 0.204 3.457 -0.897", "H 1.222 3.284 0.543", "H -1.653 1.044 1.860", "H 0.426 -0.751 0.982", "H -4.480 -0.913 1.461", "H -3.960 -2.070 3.515", "H -4.427 0.314 3.551", "H 2.477 3.299 -1.555", "H -0.502 0.554 -1.931", "H -1.719 -0.919 -0.890", "H -1.605 -1.064 2.151", "H 1.755 -0.954 -0.663", "H 2.740 -1.883 -1.428", "H 0.650 -2.697 -1.041", "H 1.316 -0.336 -2.679", "H 2.720 0.471 0.879", "H 0.814 0.428 -3.957", "H 3.936 1.326 1.317"], "saddle 4": ["N 2.128 1.930 -0.734", "C 1.015 2.538 0.068", "Si -0.169 1.277 0.955", "O -1.026 2.460 1.778", "O 1.141 0.455 1.649", "O -1.300 0.081 1.921", "Si -2.690 0.451 2.763", "O -0.846 0.600 -0.431", "O -1.939 -4.087 0.008", "P -1.204 -2.796 0.063", "O -0.865 -2.245 1.456", "O -2.036 -1.684 -0.709", "O 0.175 -2.943 -0.734", "O 2.206 -1.484 -0.017", "O 0.563 0.721 -2.752", "O 0.281 -1.903 -3.348", "H 1.751 1.403 -1.550", "H 2.690 1.282 -0.170", "H 0.460 3.193 -0.619", "H 1.491 3.182 0.822", "H -0.796 3.382 1.593", "H 0.916 -0.155 2.368", "H -3.651 1.204 1.927", "H -3.289 -0.859 3.121", "H -2.393 1.196 4.006", "H 2.771 2.641 -1.104", "H -0.407 0.779 -1.297", "H -1.625 -0.761 -0.620", "H -1.098 -1.052 1.703", "H 1.893 -0.796 0.616", "H 2.864 -2.002 0.472", "H 0.946 -2.372 -0.404", "H 1.047 -2.309 -3.782", "H 0.496 -0.231 -3.031", "H 0.219 -2.347 -2.474", "H 0.283 1.251 -3.514"], "intermediate 3": ["N 2.141 1.923 -0.788", "C 1.074 2.549 0.060", "Si -0.103 1.310 0.958", "O -0.968 2.445 1.819", "O 1.159 0.460 1.673", "O -1.301 0.059 2.001", "Si -2.763 0.447 2.724", "O -0.832 0.611 -0.374", "O -1.904 -4.129 -0.075", "P -1.178 -2.836 0.069", "O -0.849 -2.341 1.467", "O -2.024 -1.705 -0.681", "O 0.200 -2.937 -0.755", "O 2.244 -1.477 0.004", "O 0.479 0.731 -2.733", "O 0.262 -1.889 -3.345", "H 1.721 1.414 -1.596", "H 2.709 1.253 -0.255", "H 0.511 3.227 -0.599", "H 1.588 3.171 0.807", "H -0.775 3.376 1.636", "H 0.923 -0.136 2.400", "H -3.632 1.191 1.788", "H -3.395 -0.852 3.057", "H -2.540 1.220 3.963", "H 2.787 2.623 -1.172", "H -0.421 0.771 -1.260", "H -1.624 -0.790 -0.564", "H -1.125 -0.956 1.795", "H 1.932 -0.793 0.640", "H 2.899 -2.001 0.490", "H 0.962 -2.373 -0.407", "H 1.038 -2.272 -3.782", "H 0.433 -0.221 -3.021", "H 0.218 -2.333 -2.468", "H 0.154 1.260 -3.477"], "saddle 5": ["N 2.167 1.927 -0.821", "C 1.121 2.570 0.039", "Si -0.052 1.350 0.945", "O -0.932 2.443 1.830", "O 1.168 0.478 1.684", "O -1.307 0.021 2.069", "Si -2.799 0.416 2.707", "O -0.819 0.628 -0.342", "O -1.912 -4.134 -0.122", "P -1.180 -2.849 0.070", "O -0.853 -2.399 1.481", "O -2.023 -1.694 -0.650", "O 0.198 -2.931 -0.758", "O 2.243 -1.468 0.008", "O 0.448 0.727 -2.713", "O 0.251 -1.887 -3.343", "H 1.728 1.419 -1.619", "H 2.738 1.255 -0.294", "H 0.556 3.253 -0.612", "H 1.651 3.186 0.780", "H -0.766 3.381 1.655", "H 0.901 -0.107 2.409", "H -3.622 1.149 1.719", "H -3.465 -0.866 3.043", "H -2.634 1.222 3.936", "H 2.813 2.620 -1.219", "H -0.421 0.764 -1.241", "H -1.618 -0.786 -0.516", "H -1.137 -0.974 1.846", "H 1.941 -0.789 0.653", "H 2.905 -1.995 0.481", "H 0.956 -2.368 -0.404", "H 1.030 -2.263 -3.780", "H 0.409 -0.224 -3.008", "H 0.209 -2.332 -2.466", "H 0.106 1.257 -3.448"]}, "run_times": ["search by a learned potential (OrbMol-v2) plus a model of solvation (36 atoms): 1,181 s on 32 vCPUs (AMD EPYC).", "convergence of saddles, with the descents to their ends, by B3LYP-D4 in C-PCM water, in PySCF, 5 runs (36 atoms): 1,171 to 1,348 s each on 16 vCPUs (AMD EPYC, Intel Xeon).", "relaxation of the lowest candidates by B3LYP-D4 in C-PCM water, in PySCF, 5 runs (36 atoms): 669 to 1,244 s each on 16 vCPUs (AMD EPYC, Intel Xeon).", "vibrations by B3LYP-D4 in C-PCM water, in PySCF, 10 runs (36 atoms): 1,222 to 1,879 s each on 32 vCPUs (AMD EPYC, Intel Xeon).", "def2-TZVPD single points in PySCF, in four functionals in SMD water, and in ωB97M-V also in C-PCM and a vacuum, 10 runs (36 atoms): 1,099 to 1,743 s each on 8 vCPUs (AMD EPYC, Intel Xeon).", "search by a learned potential (OrbMol-v2) plus a model of solvation, 7 runs (13 to 20 atoms): 57 to 636 s each on 16 vCPUs (AMD EPYC, Intel Xeon).", "relaxation of the lowest candidates by B3LYP-D4 in C-PCM water, in PySCF, 6 runs (3 to 16 atoms): 17 to 267 s each on 4 vCPUs (AMD EPYC, Intel Xeon).", "vibrations by B3LYP-D4 in C-PCM water, in PySCF, 4 runs (16 to 20 atoms): 150 to 352 s each on 16 vCPUs (AMD EPYC, Intel Xeon).", "def2-TZVPD single points in PySCF, in four functionals in SMD water, and in ωB97M-V also in C-PCM and a vacuum, 8 runs (3 to 20 atoms): 18 to 464 s each on 4 vCPUs (AMD EPYC, Intel Xeon).", "relaxation of the lowest candidates by B3LYP-D4 in C-PCM water, in PySCF, 2 runs (20 atoms): 146 to 182 s each on 8 vCPUs (AMD EPYC).", "search by a learned potential (OrbMol-v2) plus a model of solvation, 2 runs (3 to 6 atoms): 10 to 18 s each on 4 vCPUs (AMD EPYC).", "vibrations by B3LYP-D4 in C-PCM water, in PySCF, 4 runs (3 to 13 atoms): 7 to 309 s each on 4 vCPUs (AMD EPYC, Intel Xeon)."]}